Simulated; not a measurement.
{"formula": "ScMgRhAu", "space_group": "F-43m", "property": "plasma frequency and Fermi velocity", "method": {"name": "r²SCAN", "program": "The DFT code and BoltzTraP2 26.3.1", "known_error": "In our tests on 28 metals, its plasma frequencies missed the measured ones by 13% in the median and were mostly too high, most of all in the magnets Fe and FeSn, at 1.7 and 2.6 times the measured."}, "notes": ["BoltzTraP2 interpolated the bands from 104 irreducible k-points. The sums over the Fermi surface are at 300 K, without spin–orbit coupling. The plasma frequency is Drude's, unscreened. All electrons are taken to have one mean free path λ, which isn't calculated. Correlations that make electrons heavier are left out."], "values": {"plasma_frequency_eV": 6.72, "rms_fermi_velocity_1e5_m_per_s": 7.25, "resistivity_times_mean_free_path_1e-16_ohm_m2": 8.3}, "structure": {"cell": {"a": 6.474}, "sites": [["Sc", "4a", 0, 0, 0], ["Mg", "4b", 0.5, 0.5, 0.5], ["Rh", "4c", 0.25, 0.25, 0.25], ["Au", "4d", 0.75, 0.75, 0.75]], "relaxed_in": "r²SCAN", "starting_structure": "a calculated one from the Alexandria database"}, "ground_state": {"method": "r²SCAN", "program": "dft", "energy_above_hull_meV_per_atom": 92, "magnetic_order": "none"}, "notes_on_the_results": {"notes": ["On their own k-mesh, these sums have 0.56 states per eV and atom at the Fermi level."]}, "run_times": {"this_property": ["r²SCAN single point with band energies, 3 runs (4 atoms, 9×9×9 k-mesh): from 9 s (bands at 47 k-points) to 26 s (bands at 320 k-points) on 4 vCPUs (Intel Xeon), summing to 47 s.", "BoltzTraP2, band interpolation and Boltzmann transport, 2 runs (4 atoms, 4 bands): 11 s (104 irreducible k-points) and 13 s (47 irreducible k-points) on 4 vCPUs (AMD EPYC).", "Together these used 4.7 vCPU-minutes."]}}